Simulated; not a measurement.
{"formula": "Fe3Al2Si4", "space_group": "Cmcm", "property": "relaxed structure and ground state", "method": {"name": "optB88-vdW", "program": "VASP 6.6.1", "in_general": "The crystal is relaxed with density functional theory in VASP, a plane-wave PAW code, using optB88-vdW, a nonlocal van der Waals functional, with spin. DFT starts from a learned potential's guess (PET-MAD or PET-OMat) where that lies near the starting structure, and from the starting structure too where the guess goes far. A few collinear magnetic orders are tried wherever a moment survives, and the relaxation keeps the starting symmetry unless such an order lowers it. All this is at 0 K, for perfectly ordered crystals, without zero-point energy, spin–orbit coupling or a Hubbard U. VASP gives the energies, forces and stresses, and our own optimiser moves the atoms and the cell, with the stress corrected for the finite cutoff."}, "values": {"volume_Å3_per_atom": 12.56, "density_g_per_cm3": 4.91, "formation_energy_eV_per_atom": -0.356, "band_gap_eV": 0.0, "magnetic_order": "none"}, "structure": {"cell": {"a": 3.65, "b": 12.246, "c": 10.114}, "sites": [["Fe", "4c", 0, 0.1468, 0.25], ["Fe", "8f", 0, 0.3506, 0.125], ["Al", "8f", 0, 0.4431, 0.6089], ["Si", "4c", 0, 0.7594, 0.25], ["Si", "4c", 0, 0.9546, 0.25], ["Si", "8f", 0, 0.1801, 0.0144]], "relaxed_in": "optB88-vdW", "starting_structure": "a measured one from the Crystallography Open Database", "before_relaxation": {"space_group": "Cmcm", "cell": {"a": 3.669, "b": 12.385, "c": 10.147}, "sites": [["Fe", "4c", 0, 0.1472, 0.25], ["Fe", "8f", 0, 0.351, 0.1254], ["Al", "8f", 0, 0.4425, 0.6086], ["Si", "4c", 0, 0.7604, 0.25], ["Si", "4c", 0, 0.9552, 0.25], ["Si", "8f", 0, 0.1809, 0.015]]}}, "measured": ["Measured at 293 K: a = 3.669 Å, b = 12.385 Å and c = 10.147 Å (Yanson et al., Acta Crystallographica C, 1996; COD 2005762). The relaxed volume is 1.9% smaller. In the measured cell, the relaxed fractional coordinates put every atom within 0.02 Å of its measured place."], "notes_on_the_results": {"notes": ["Relaxed Fe₃Al₂Si₄: space group Cmcm, 18 atoms in the primitive cell, 12.56 Å³ per atom, 4.91 g/cm³", "Neighbours: Fe1 has 5 Si (2 at 2.29, 1 at 2.35 and 2 at 2.42 Å), 4 Al at 2.57 Å and 2 Fe at 2.80 Å. Fe2 has 7 Si at 2.34 to 2.56 Å, 2 Fe at 2.53 and 2.80 Å and 2 Al at 2.53 and 2.62 Å. Al has 4 Fe (1 at 2.53, 2 at 2.57 and 1 at 2.62 Å), 5 Si (2 at 2.55, 2 at 2.63 and 1 at 2.86 Å) and 2 Al at 2.61 and 2.85 Å. Si1 has 6 Fe (2 at 2.29 and 4 at 2.48 Å), 3 Si (1 at 2.39 and 2 at 2.77 Å) and 2 Al at 2.86 Å. Si2 has 5 Fe (1 at 2.35 and 4 at 2.56 Å), 1 Si at 2.39 Å and 4 Al at 2.63 Å. Si3 has 4 Fe (2 at 2.34, 1 at 2.37 and 1 at 2.42 Å), 3 Si (2 at 2.52 and 1 at 2.77 Å) and 2 Al at 2.55 Å.", "Formation energy: −0.356 eV per atom, from ferromagnetic bcc Fe (space group Im-3m), fcc Al (space group Fm-3m) and Si (space group Fd-3m).", "Magnetism: no moments. No lower state came from starting with parallel or opposed spins.", "Band gap (optB88-vdW): none, so it is a metal. Its electrons could fill whole bands, but these overlap the next by at least 1.37 eV. The density of states at the Fermi level, averaged over about 0.1 eV, is 0.27 per eV per atom."]}, "run_times": {"this_calculation": ["VASP, optB88-vdW single point, 20 runs: from 66 s (18 atoms, 108 k-points, light settings) to 15 min (36 atoms, 72 k-points, spin-polarised, light settings) on 32 vCPUs, summing to 92 min.", "The learned potential PET-OMat, finite-difference Hessian to precondition DFT's relaxation (18 atoms): 10 s on 4 vCPUs (AMD EPYC).", "VASP, optB88-vdW relaxation (18 atoms, 96 k-points, 4 steps): 4.2 min on 32 vCPUs (Intel Xeon).", "VASP, optB88-vdW single point with band energies (18 atoms, 192 k-points, bands at 131 k-points): 4.6 min on 32 vCPUs (AMD EPYC).", "Together these used 54 vCPU-hours."]}}